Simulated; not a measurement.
{"formula": "Fe2O3", "space_group": "Pbcn", "property": "magnetocrystalline anisotropy and orbital moments", "method": {"name": "r²SCAN with spin–orbit coupling, in the projected form, by second variation, without the spins' canting", "program": "dft", "known_error": "On insulators with first-row d³ or high-spin d⁵ ions in our tests, it missed the measured anisotropy by up to 0.35 meV per magnetic atom. On eight of those in the DFT code, second variation missed by up to 0.13 meV, which was half of that crystal's measured value, and gave the wrong sign for one with a tiny anisotropy. r²SCAN has no unique form for spins that can tilt. On 60 random magnets with small cells, in the DFT code but with older PAW data and coarser k-meshes, the spin–orbit part in its multicollinear form, which we trust less, differed from the projected form's by a median of 21%, and had the other sign for 6."}, "notes": ["In the calculated order, spins are opposed in all of the Fe–Fe pairs at 2.87 Å and in none at 3.04 Å. The real crystal's pattern can be another.", "Spin–orbit coupling is added to the collinear state by second variation. In r²SCAN the spin moments within atomic spheres are Fe ±3.76 μB. This calculation leaves out the U, so its moments and gap differ from the ground state's. Without spin–orbit coupling, and on a rough k-mesh, the gap is about 1.3 eV.", "The anisotropy is for 0 K, and includes the dipolar energy. We haven't tested the orbital moments against measurements.", "The remaining notes are on the crystal's structure and ground state.", "A real form can lie above another if it is made at high pressure or temperature. DFT can also misrank two forms, as r²SCAN puts rutile above anatase, and hcp Co above bcc.", "In our tests on oxides, the gap in r²SCAN with a U missed measured ones by 0.5 eV on average, and was about as often too wide as too narrow.", "r²SCAN+U can choose the wrong magnetic order, or give one to a crystal that really has none."], "caution": "Some of these results are doubtful; see the notes after them.", "structure": {"cell": {"a": 7.423, "b": 5.07, "c": 5.242}, "sites": [["Fe", "8d", 0.113, 0.2479, 0.0274], ["O", "4c", 0, 0.9527, 0.25], ["O", "8d", 0.1538, 0.393, 0.4001]], "relaxed_in": "r²SCAN+U (U = 2.5 eV on Fe)", "starting_structure": "a calculated one from the Materials Project"}, "values": {"anisotropy_constant_MJ_per_m3": 0.11, "anisotropy_energy_meV_per_magnetic_atom": 0.017, "easy_axis": "a", "hard_axis": "b", "direction_is_clear_of_the_known_error": false, "orbital_moments_μB": {"spins along a": {"Fe": 0.017}, "spins along c": {"Fe": 0.018}}}, "measured": ["Measured on Fe2O3 (γ): magnetic anisotropy constant -0.0046 MJ/m³ (298 K).", "Measured on Fe2O3 (γ, cubic): magnetic anisotropy constant -0.0046 MJ/m³ (powder)."], "ground_state": {"method": "r²SCAN+U", "program": "dft", "energy_above_hull_meV_per_atom": 58, "magnetic_order": "antiferromagnetic"}, "notes_on_the_results": {"notes": ["The easiest direction comes out as a. Spins along c cost 0.0169 meV per magnetic atom more, and along b, the hardest, 0.0297. The barrier between the first two is K = 0.110 MJ/m³, to within about 0.002 from the k-points and their smearing. K is less than semilocal functionals usually miss by in an insulator, so which direction is easier isn't settled.", "In meV per magnetic atom, the energy along c less that along a is made of −0.0005 from spin–orbit coupling in second variation and +0.0174 from the dipolar fields between the atoms (without a sample's shape). Half the change in each element's spin–orbit energy is Fe +0.0028, O −0.0031. That splits what two elements cause together equally between them, and would add up to the first part if second order were exact.", "Orbital moments are means over a site's atoms, projected on orthogonalised (Löwdin) atomic orbitals, in second variation, and positive where parallel to the atom's spin.", "The dipolar part is summed over the spin density of the run without spin–orbit coupling. It leaves out each atom's field on itself, taking an atom to be all the points that lie nearest to it. With touching spheres as the atoms, it would be +0.0176 meV per magnetic atom, in place of +0.0174.", "In its projected form, r²SCAN sees the spin density only along the direction that is being tested, so a tilt of the spins away from that direction has no exchange field. Symmetry lets the spins cant when they lie along some of these directions. The projected form leaves out the energy of that canting, which can exceed the whole anisotropy, and reverse its sign. Second variation in the multicollinear form, which includes canting but can also give an ion a false anisotropy, above all one of spin ½, would make the whole energy along c less that along a +0.0305 meV per magnetic atom, in place of +0.0169.", "The finest k-mesh has 600 points, with a smearing of 0.05 eV. The directions are compared by their free energies at that smearing. The PAW data and the cutoff, of 594 eV, are the defaults of the DFT code.", "The remaining notes are on the crystal's structure and ground state.", "The crystal lies 58 meV per atom above another structure of this formula, a measured one (COD 2101167) in space group R-3c."]}, "run_times": {"this_property": ["r²SCAN single point (20 atoms, 75 k-points, spin-polarised): 26 s on 4 vCPUs (Intel Xeon).", "NumPy and SciPy, dipolar sum over the spin density: 18 s on 4 vCPUs (Intel Xeon).", "r²SCAN single point with force-theorem magnetic anisotropy, continued from the converged state, 2 runs (20 atoms, 75 k-points, 600-point k-mesh for the non-self-consistent bands, spin-polarised): 5.5 to 7.5 min each on 4 vCPUs (Intel Xeon).", "Together these used 55 vCPU-minutes."]}}